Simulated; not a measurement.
{"material": "amorphous Al₃₆Si₂₈Ti₂₂Y₁₄ oxide", "family": "silicate glasses and oxynitrides", "design": {"base": "Al", "second": "Si", "second_percent": 28, "third": "Y", "third_percent": 14, "fourth": "Ti", "fourth_percent": 22, "nitrogen": 0}, "nominal_atomic_percent": {"Al": 13.09, "O": 63.64, "Si": 10.18, "Ti": 8.0, "Y": 5.09}, "method": "One cell of this glass, which learned potentials quenched from the melt and DFT then relaxed. One cell's values scatter about the glass's. Springs kept the hot anions from pairing. So fast a quench leaves more disorder than a real glass has, and the composition may really crystallise or unmix. VASP then calculated the cells in r²SCAN+rVV10 at one k-point, without spin. A cell counts as relaxed if no force is over 0.15 eV/Å. A learned potential proposes how the ions follow a strain or a field, and directions in which it slides are pinned. That can leave one cell's modulus a fifth too high. The moduli are Voigt's averages, an upper bound. Neighbours are counted within 1.32 times the cation's usual distance to its three nearest anions, and their means are over the cations. The mean bond length averages each kind of bond's median. The formation energy is from the elements' crystals and molecules, whose runs had their own cutoff and k-meshes, with no correction. The electrons' responses are plain r²SCAN's. The spectrum is of independent electrons on a finer mesh, with the empty bands raised by HSE06's shift. Tauc's line is fitted where α is 30,000 to 200,000 per cm, and no gap is given where it ends well below the cells' lowest transitions. The index is at 633 nm, from ε∞ in a finite field, with that spectrum's dispersion.", "check_against_measurements": {"summary": "Against measurements on dense films and bulk glasses of oxides and oxynitrides, this method's mean error, and its root-mean-square error in a change, were: density 1% low and 5% (45 cases); Young's modulus 18% low and 21% (29 cases); index 1% high and 3% (34 cases); dielectric constant κ 3% low and 37% (76 cases); Tauc gap 13% low and 23% (31 cases, and 1 with no value). Over amorphous materials of all sorts, they were 1% high and 2% for 50 bond lengths, and 1% high and 13% for 53 coordination numbers. No formation energy or thermal conductivity was compared.", "properties": {"density": {"bar": "met", "least_change_taken_as_resolved": "12%"}, "Young's modulus": {"bar": "missed, with an error in a change of 21% (23% among films), against a bar of 11% and 64% for predicting no change", "least_change_taken_as_resolved": "26%"}, "refractive index": {"bar": "missed, with an error in a change of 4.1% among films, against a bar of 3.5% and 19% for predicting no change", "least_change_taken_as_resolved": "7%"}, "dielectric constant κ": {"bar": "missed, with an error in a change of 37% (45% among films), against a bar of 15% and 90% for predicting no change", "least_change_taken_as_resolved": "45%"}, "Tauc gap": {"bar": "missed, with an error in a change of 23%, against a bar of 9% and 39% for predicting no change", "least_change_taken_as_resolved": "26%"}, "mean bond length": {"bar": "missed, with an error in a change of 2.7% among films, against a bar of 2% and 22% for predicting no change", "least_change_taken_as_resolved": "4%"}, "mean coordination number": {"bar": "missed, with an error in a change of 13% (15% among films), against a bar of 10% and 69% for predicting no change", "least_change_taken_as_resolved": "17%"}}}, "atoms_in_the_cell": {"Al": 13, "O": 63, "Si": 10, "Ti": 8, "Y": 5}, "density_g_per_cm3": 3.351, "youngs_modulus_gpa": 108.384, "mean_coordination": 5.028, "mean_bond_length_angstrom": 1.904, "formation_energy_ev_per_atom": -3.239, "bulk_modulus_gpa": 89.417, "shear_modulus_gpa": 41.751, "failures": [], "structure_from_the_learned_potential": {"cubic_cell_side_angstrom": 10.692, "positions_angstrom": {"Al": [[1.01, 8.262, 0.099], [1.848, 6.765, 2.849], [8.774, 0.255, 5.81], [8.957, 1.427, 0.182], [6.211, 4.062, 9.27], [8.791, 7.449, 7.829], [8.885, 4.101, 2.054], [9.457, 4.521, 10.033], [5.235, 1.244, 3.915], [6.995, 9.381, 7.703], [10.091, 10.243, 8.474], [4.397, 9.101, 8.665], [0.653, 2.473, 9.33]], "O": [[7.863, 8.364, 6.339], [5.027, 9.02, 6.983], [7.92, 4.346, 8.992], [5.913, 3.372, 0.275], [8.634, 9.277, 8.589], [4.039, 0.325, 0.524], [2.884, 4.705, 1.157], [8.836, 3.155, 0.406], [6.944, 7.474, 8.388], [10.11, 8.048, 0.796], [3.227, 10.494, 8.786], [1.813, 9.859, 0.493], [8.992, 5.528, 0.936], [3.069, 5.0, 6.637], [8.791, 1.522, 4.521], [5.756, 5.687, 10.088], [9.547, 3.687, 5.655], [2.348, 7.478, 1.252], [10.318, 3.042, 2.61], [9.105, 9.729, 4.539], [3.441, 4.171, 9.234], [10.223, 10.68, 6.752], [6.29, 10.572, 3.5], [7.566, 2.969, 2.546], [10.014, 1.093, 9.496], [8.857, 5.825, 6.757], [0.818, 5.377, 5.34], [3.176, 7.807, 8.589], [2.161, 2.192, 5.173], [7.007, 8.068, 3.854], [5.097, 8.742, 2.076], [4.76, 0.617, 5.751], [9.583, 0.548, 1.568], [0.957, 0.544, 3.537], [10.274, 3.743, 8.521], [5.022, 8.069, 10.166], [3.535, 0.657, 3.506], [0.506, 3.827, 0.013], [6.096, 2.538, 4.801], [0.614, 5.55, 2.511], [7.545, 2.981, 6.605], [7.27, 0.291, 6.747], [4.438, 8.938, 4.465], [6.134, 2.25, 8.631], [10.458, 7.809, 7.148], [4.019, 2.559, 7.161], [9.281, 6.498, 9.416], [5.958, 10.029, 9.02], [2.938, 6.084, 4.072], [2.581, 10.114, 6.096], [8.537, 4.786, 3.736], [1.418, 1.903, 7.804], [7.23, 1.113, 0.602], [2.085, 7.409, 6.271], [9.502, 7.273, 4.508], [2.026, 1.679, 10.294], [7.469, 7.678, 0.292], [1.237, 6.715, 9.705], [5.239, 2.027, 2.237], [1.503, 8.365, 3.523], [0.71, 9.178, 9.096], [2.253, 2.616, 2.45], [5.487, 4.583, 7.703]], "Si": [[2.229, 1.59, 3.698], [4.177, 9.771, 5.844], [6.569, 2.407, 1.398], [5.777, 9.047, 3.502], [9.009, 7.043, 0.25], [2.697, 0.191, 10.259], [6.353, 7.147, 9.846], [3.958, 4.139, 7.679], [8.31, 8.319, 4.784], [2.337, 5.967, 5.559]], "Ti": [[6.05, 1.87, 6.951], [1.232, 4.097, 1.692], [9.771, 5.485, 5.065], [2.645, 1.346, 6.746], [1.37, 7.659, 8.164], [10.021, 1.294, 3.06], [8.868, 4.079, 7.39], [7.868, 3.153, 4.661]], "Y": [[3.761, 2.783, 0.597], [6.053, 9.945, 0.448], [3.419, 6.255, 10.285], [0.597, 8.966, 5.38], [2.97, 9.459, 2.361]]}}, "structure_relaxed_by_dft": {"cubic_cell_side_angstrom": 10.693, "positions_angstrom": {"Al": [[1.003, 8.267, 0.092], [1.846, 6.765, 2.838], [8.771, 0.264, 5.809], [8.965, 1.424, 0.181], [6.22, 4.061, 9.269], [8.791, 7.445, 7.831], [8.888, 4.102, 2.06], [9.457, 4.516, 10.037], [5.238, 1.244, 3.909], [6.998, 9.376, 7.705], [10.095, 10.248, 8.472], [4.4, 9.099, 8.672], [0.664, 2.479, 9.33]], "O": [[7.86, 8.358, 6.344], [5.028, 9.024, 6.989], [7.929, 4.344, 9.001], [5.924, 3.369, 0.27], [8.645, 9.272, 8.582], [4.035, 0.331, 0.532], [2.87, 4.716, 1.154], [8.837, 3.149, 0.414], [6.944, 7.477, 8.393], [10.106, 8.048, 0.797], [3.234, 10.493, 8.795], [1.808, 9.862, 0.487], [8.99, 5.524, 0.937], [3.08, 5.004, 6.625], [8.786, 1.528, 4.526], [5.749, 5.682, 10.082], [9.554, 3.688, 5.655], [2.334, 7.484, 1.244], [10.32, 3.04, 2.613], [9.097, 9.731, 4.543], [3.437, 4.175, 9.224], [10.223, 10.684, 6.751], [6.289, 10.563, 3.512], [7.582, 2.954, 2.556], [10.027, 1.091, 9.497], [8.857, 5.826, 6.764], [0.825, 5.392, 5.353], [3.176, 7.808, 8.595], [2.164, 2.206, 5.174], [7.004, 8.056, 3.852], [5.084, 8.744, 2.075], [4.748, 0.615, 5.757], [9.593, 0.546, 1.566], [0.957, 0.556, 3.534], [10.277, 3.737, 8.515], [5.018, 8.072, 10.172], [3.539, 0.663, 3.504], [0.502, 3.834, 0.01], [6.089, 2.526, 4.818], [0.604, 5.552, 2.517], [7.547, 2.981, 6.599], [7.269, 0.285, 6.741], [4.429, 8.936, 4.47], [6.141, 2.25, 8.622], [10.463, 7.8, 7.144], [4.026, 2.56, 7.152], [9.275, 6.497, 9.417], [5.965, 10.024, 9.026], [2.941, 6.08, 4.054], [2.573, 10.12, 6.103], [8.532, 4.783, 3.741], [1.435, 1.903, 7.815], [7.24, 1.107, 0.598], [2.103, 7.423, 6.261], [9.505, 7.27, 4.522], [2.026, 1.688, 10.306], [7.464, 7.672, 0.298], [1.226, 6.717, 9.7], [5.256, 2.024, 2.238], [1.505, 8.362, 3.525], [0.708, 9.177, 9.093], [2.266, 2.633, 2.453], [5.498, 4.581, 7.698]], "Si": [[2.232, 1.6, 3.696], [4.168, 9.767, 5.852], [6.586, 2.406, 1.393], [5.77, 9.037, 3.504], [9.005, 7.039, 0.254], [2.696, 0.199, 10.262], [6.348, 7.145, 9.85], [3.964, 4.144, 7.67], [8.305, 8.315, 4.787], [2.35, 5.976, 5.548]], "Ti": [[6.048, 1.861, 6.945], [1.227, 4.105, 1.692], [9.776, 5.485, 5.07], [2.649, 1.353, 6.737], [1.365, 7.658, 8.156], [10.018, 1.299, 3.061], [8.868, 4.079, 7.392], [7.861, 3.155, 4.667]], "Y": [[3.769, 2.79, 0.619], [6.043, 9.955, 0.455], [3.41, 6.254, 10.279], [0.594, 8.969, 5.374], [2.958, 9.467, 2.359]]}}, "run_times": ["melt and quench on the learned potential PET-MAD-S 1.6 (with VASP's single points, to correct its pressure), 6 runs (99 atoms): 7,253 to 11,744 s each on 4 vCPUs (AMD EPYC).", "r²SCAN+rVV10 relaxation in VASP, 6 runs (99 atoms): 243 to 1,991 s each on 16 vCPUs (AMD EPYC, Intel Xeon).", "r²SCAN response to a field in VASP, 4 runs (99 atoms): 758 to 2,874 s each on 16 vCPUs (AMD EPYC, Intel Xeon).", "r²SCAN+rVV10 force constants in VASP, 4 runs (99 atoms): 534 to 2,534 s each on 16 vCPUs (AMD EPYC).", "r²SCAN+rVV10 elastic constants in VASP, 6 runs (99 atoms): 659 to 1,482 s each on 16 vCPUs (AMD EPYC, Intel Xeon).", "HSE06 levels in VASP, 4 runs (99 atoms): 120 to 239 s each on 16 vCPUs (AMD EPYC, Intel Xeon).", "r²SCAN optical spectrum in VASP, 4 runs (99 atoms): 450 to 830 s each on 16 vCPUs (AMD EPYC, Intel Xeon)."]}